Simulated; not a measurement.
{"formula": "CsIr(SO4)2", "space_group": "C2/m", "property": "effective masses", "method": {"name": "r²SCAN without spin–orbit coupling or phonons, as the bare bands' conductivity masses, averaged over each edge's carriers at 300 K", "program": "The DFT code and BoltzTraP2 26.3.1", "known_error": "We have no test on the edges of a gap that may lie between d levels, whose masses depend strongly on the functional."}, "notes": ["A carrier's mass is the harmonic mean over directions.", "The distance to the next band is the least at one k-point, among the states within 0.1 eV of the edge.", "Values are capped at 50 mₑ. A heavier mass is only rough, and the interpolation's noise can make it far too light.", "Coordinates of k are in the reciprocal axes of the conventional cell.", "The remaining notes are on the crystal's structure and ground state.", "In our tests on compounds of Rh, Ir, Pd, Pt or Au with oxygen or a halogen, the gap in r²SCAN was typically 30 to 50% narrower than HSE06's, which may itself be too wide."], "caution": "Some of these results are doubtful; see the notes after them.", "structure": {"cell": {"a": 8.072, "b": 5.232, "c": 8.676, "beta": 98.02}, "sites": [["Cs", "2a", 0, 0, 0], ["Ir", "2c", 0, 0, 0.5], ["S", "4i", 0.3824, 0, 0.6773], ["O", "4i", 0.2552, 0, 0.5368], ["O", "4i", 0.3191, 0, 0.8253], ["O", "8j", 0.0078, 0.2684, 0.3285]], "relaxed_in": "r²SCAN", "starting_structure": "a calculated one, made by putting other elements into a structure from the Materials Project or the Crystallography Open Database and relaxing it with the learned potential PET-OMat"}, "values": {"electron_mass_mₑ": 1.8, "electron_masses_by_direction_mₑ": {"along b": 0.63, "at 13° from [10−1]": 14, "at 9° from [101]": "over 50"}, "electron_density_of_states_mass_mₑ": 7.1, "effective_density_of_conduction_states_at_300_K_per_cm3": 4.7e+20, "conduction_bottom_at": "zone-boundary point k = (0.5, 0.5, 0)", "distance_to_the_next_conduction_band_eV": 0.48, "hole_mass_mₑ": 2.9, "hole_masses_by_direction_mₑ": {"along b": 1.1, "along c": 10, "normal to the bc plane": "over 50"}, "hole_density_of_states_mass_mₑ": 8.9, "effective_density_of_valence_states_at_300_K_per_cm3": 6.6e+20, "valence_top_at": "zone-boundary point k = (0.5, 0.5, −0.5)", "distance_to_the_next_valence_band_eV": 0.29}, "ground_state": {"method": "r²SCAN", "program": "dft", "energy_above_hull_meV_per_atom": 0, "magnetic_order": "none"}, "notes_on_the_results": {"notes": ["Electrons, whose edge lies at the zone-boundary point k = (0.5, 0.5, 0): 0.63 mₑ along b, 14.2 at 13° from [10−1] and 110 at 9° from [101], with a harmonic mean of 1.79. Their density-of-states mass, with all bands and valleys, is 7.09 mₑ. At the edge's own wavevector, the next band lies 0.72 eV higher. Among the states within 0.1 eV of the edge, that vertical distance falls to about 0.48 eV.", "Holes, whose edge lies at the zone-boundary point k = (0.5, 0.5, −0.5): 1.08 mₑ along b, 10.3 along c and over 990 normal to the bc plane, with a harmonic mean of 2.94. Their density-of-states mass, with all bands and valleys, is 8.88 mₑ. At the edge's own wavevector, the next band lies 0.51 eV lower. Among the states within 0.1 eV of the edge, that vertical distance falls to about 0.29 eV.", "The gap of these bands, 2.20 eV, is well under HSE06's with spin–orbit coupling, 3.66, so their edges may be other states than the real ones, or have other shapes."]}, "run_times": {"this_property": ["r²SCAN single point with band energies, 2 runs (12 atoms, 64 k-points): 5 s (bands at 1 k-point) and 16 s (bands at 82 k-points) on 4 vCPUs.", "r²SCAN single point with band energies, 4 runs (12 atoms, 64 k-points): from 9 s to 18 s (both of those: bands at 320 k-points) on 16 vCPUs, summing to 49 s.", "BoltzTraP2, band interpolation and Boltzmann transport (12 atoms, 4 bands, 611 irreducible k-points): 5 s on 4 vCPUs (Intel Xeon).", "Together these used 15 vCPU-minutes."]}}